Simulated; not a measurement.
{"material": "amorphous Ag₂₀Te₅₆Se₂₄", "family": "selector and phase-change alloys", "design": {"base": "Te", "second": "Se", "second_percent": 24, "third": "Ag", "third_percent": 20, "fourth": null, "fourth_percent": 0}, "nominal_atomic_percent": {"Ag": 20.0, "Se": 24.0, "Te": 56.0}, "method": "One cell of this glass, which learned potentials quenched from the melt and DFT then relaxed. One cell's values scatter about the glass's. The melts were cooled under a load, which was chosen to bring six trial glasses near their measured densities. So fast a quench leaves more disorder than a real glass has, and the composition may really crystallise or unmix. VASP then calculated the cells in r²SCAN+rVV10 at one k-point, without spin. A cell counts as relaxed if no force is over 0.15 eV/Å. A learned potential proposes how the ions follow a strain or a field, and directions in which it slides are pinned. That can leave one cell's modulus a fifth too high. The moduli are Voigt's averages, an upper bound. Neighbours are counted within 0.4 Å of the sum of their covalent radii but not across four-membered rings, and their means are over the atoms. The mean bond length averages each kind of bond's median. The formation energy is from the elements' crystals and molecules, whose runs had their own cutoff and k-meshes, with no correction. The electrons' responses are plain r²SCAN's. The spectrum is of independent electrons on a finer mesh, with the empty bands raised by HSE06's shift. Tauc's line is fitted where α is 100,000 to 400,000 per cm. The index is at 1550 nm, from that spectrum alone. The index leaves out the defects' absorption, below the Tauc gap or under 0.25 eV in r²SCAN. A nearly gapless cell's index can be a fifth from the others'.", "check_against_measurements": {"summary": "Against measurements on chalcogenide films and glasses, this method's mean error, and its root-mean-square error in a change, were: density 3% low and 4% (32 cases, and 1 with no value); Young's modulus 14% low and 20% (32 cases); index 7% high and 11% (18 cases); dielectric constant κ 4% high and 24% (8 cases, and 2 with no value); Tauc gap 22% low and 29% (27 cases). Over amorphous materials of all sorts, they were 1% high and 2% for 50 bond lengths, and 1% high and 13% for 53 coordination numbers. Between like materials the Tauc gap did no better than predicting no change. There were too few cases to judge dielectric constant κ. No formation energy or thermal conductivity was compared.", "properties": {"density": {"bar": "met", "least_change_taken_as_resolved": "10%"}, "Young's modulus": {"bar": "missed, with an error in a change of 20%, against a bar of 13% and 44% for predicting no change", "least_change_taken_as_resolved": "22%"}, "refractive index": {"bar": "missed, with an error in a change of 11%, against a bar of 3.5% and 22% for predicting no change", "least_change_taken_as_resolved": "13%"}, "mean bond length": {"bar": "missed, with an error in a change of 2.7% among films, against a bar of 2% and 22% for predicting no change", "least_change_taken_as_resolved": "4%"}, "mean coordination number": {"bar": "missed, with an error in a change of 13% (15% among films), against a bar of 10% and 69% for predicting no change", "least_change_taken_as_resolved": "17%"}}, "failed": {"Tauc gap, between like materials": "an error in a change of 29%, against a bar of 9% and 24% for predicting no change"}}, "atoms_in_the_cell": {"Ag": 20, "Se": 24, "Te": 56}, "density_g_per_cm3": 6.249, "youngs_modulus_gpa": 27.759, "mean_coordination": 3.3, "mean_bond_length_angstrom": 2.778, "formation_energy_ev_per_atom": 0.053, "bulk_modulus_gpa": 26.129, "shear_modulus_gpa": 10.491, "failures": [], "structure_from_the_learned_potential": {"cubic_cell_side_angstrom": 14.23, "positions_angstrom": {"Ag": [[10.86, 0.315, 6.638], [0.307, 13.338, 13.497], [5.468, 9.242, 0.097], [3.211, 11.397, 10.877], [13.309, 2.145, 4.754], [5.998, 12.228, 10.591], [3.423, 4.44, 6.772], [8.165, 11.504, 4.625], [10.608, 11.751, 1.054], [0.261, 9.322, 13.13], [10.413, 8.558, 11.637], [0.783, 4.884, 13.458], [1.985, 13.744, 1.71], [11.943, 4.306, 9.2], [9.135, 4.596, 13.086], [11.169, 7.95, 6.767], [3.853, 5.093, 10.185], [7.069, 6.149, 7.142], [5.713, 9.417, 9.577], [5.061, 5.421, 12.839]], "Se": [[8.656, 13.953, 12.456], [6.606, 11.535, 0.453], [1.208, 1.263, 12.124], [1.7, 10.907, 2.616], [10.107, 13.483, 4.343], [8.492, 4.459, 1.43], [5.031, 7.021, 8.627], [4.437, 9.219, 11.864], [4.065, 12.968, 8.999], [1.679, 4.078, 8.983], [1.932, 9.515, 9.222], [12.757, 10.176, 7.427], [11.785, 5.449, 13.909], [6.657, 2.169, 11.19], [3.221, 1.403, 9.561], [11.925, 14.146, 10.153], [10.487, 4.319, 6.781], [12.682, 10.987, 2.586], [11.953, 6.243, 11.698], [8.106, 8.181, 13.116], [0.101, 6.933, 11.813], [3.322, 3.478, 2.609], [0.493, 7.671, 4.843], [3.479, 10.747, 4.141]], "Te": [[8.142, 7.196, 1.491], [11.808, 9.7, 13.72], [1.641, 3.425, 4.765], [0.307, 13.793, 7.708], [4.904, 2.19, 7.661], [9.985, 3.059, 10.901], [1.205, 10.541, 7.062], [7.63, 0.6, 2.198], [12.212, 12.586, 12.192], [7.885, 11.469, 12.421], [14.226, 6.055, 8.829], [4.91, 10.971, 7.398], [4.129, 0.723, 3.086], [13.566, 2.431, 1.636], [12.972, 1.891, 7.542], [10.882, 2.149, 3.402], [6.55, 13.04, 6.332], [2.551, 10.072, 0.296], [6.463, 4.018, 9.39], [13.153, 6.058, 6.152], [2.128, 6.726, 0.923], [2.965, 0.676, 5.659], [5.369, 12.315, 3.336], [5.767, 0.83, 0.152], [12.105, 11.992, 4.85], [9.516, 6.317, 8.374], [3.008, 7.078, 12.024], [5.836, 4.807, 5.017], [6.856, 8.852, 5.649], [9.078, 2.276, 7.538], [10.75, 4.871, 2.82], [5.205, 6.824, 1.335], [7.809, 13.72, 8.868], [7.38, 6.18, 11.614], [13.413, 13.833, 1.781], [4.475, 7.294, 4.381], [13.948, 3.17, 11.299], [3.019, 12.642, 13.411], [9.843, 0.073, 0.46], [0.313, 13.67, 4.869], [1.927, 2.537, 0.351], [4.162, 2.383, 11.806], [10.437, 12.591, 8.71], [11.77, 2.312, 12.88], [3.146, 7.247, 6.916], [12.645, 9.183, 9.76], [11.87, 7.589, 1.321], [0.17, 11.092, 10.877], [7.319, 2.16, 5.413], [0.582, 5.722, 3.125], [5.536, 3.607, 0.637], [9.189, 10.024, 7.158], [10.582, 8.892, 3.944], [8.456, 8.919, 9.635], [8.663, 6.848, 4.491], [8.516, 10.284, 2.12]]}}, "structure_relaxed_by_dft": {"cubic_cell_side_angstrom": 14.383, "positions_angstrom": {"Ag": [[11.506, 0.309, 6.867], [0.23, 13.601, 13.651], [5.15, 9.457, 0.22], [3.297, 11.67, 11.21], [13.033, 2.356, 5.289], [6.125, 12.22, 10.753], [2.775, 4.304, 6.848], [8.513, 12.0, 4.722], [10.431, 11.703, 1.18], [14.37, 9.637, 13.25], [10.49, 9.121, 11.357], [0.742, 5.071, 13.455], [2.042, 14.199, 1.667], [12.103, 4.542, 9.457], [9.078, 4.541, 13.041], [11.286, 8.043, 6.788], [3.749, 5.358, 10.543], [7.138, 6.073, 7.255], [5.717, 9.347, 9.571], [5.109, 5.779, 13.018]], "Se": [[8.649, 13.915, 12.683], [6.464, 11.625, 0.65], [1.228, 1.328, 12.279], [1.615, 11.016, 2.806], [10.556, 13.718, 4.554], [8.394, 4.499, 1.188], [5.082, 6.862, 8.764], [4.571, 9.402, 11.96], [4.171, 13.058, 9.189], [1.618, 4.285, 9.341], [2.076, 9.578, 9.431], [13.044, 10.149, 7.333], [11.598, 5.749, 13.957], [6.758, 2.198, 11.25], [3.438, 1.641, 9.644], [11.876, 14.325, 10.282], [10.795, 4.26, 6.982], [12.902, 11.614, 2.201], [11.927, 6.547, 11.788], [8.376, 8.117, 13.217], [14.272, 7.218, 11.924], [3.374, 3.439, 2.755], [0.539, 7.555, 4.861], [3.483, 10.581, 4.129]], "Te": [[8.125, 7.204, 1.33], [11.66, 9.975, 13.694], [1.459, 3.332, 4.607], [0.078, 13.484, 7.768], [4.912, 2.511, 7.635], [10.215, 3.092, 11.004], [1.412, 10.403, 7.181], [7.807, 0.479, 2.262], [12.375, 12.759, 12.243], [7.811, 11.457, 12.77], [14.34, 6.253, 8.993], [4.922, 11.132, 7.569], [4.167, 0.647, 3.307], [13.933, 2.877, 1.354], [13.641, 1.828, 7.856], [11.439, 2.477, 3.115], [6.689, 13.125, 6.521], [2.225, 10.057, 0.435], [6.882, 3.94, 9.317], [13.287, 6.096, 6.245], [1.982, 6.713, 0.922], [2.916, 0.724, 5.851], [5.309, 12.324, 3.579], [5.866, 0.792, 0.34], [12.381, 11.951, 4.652], [9.653, 6.388, 8.388], [2.902, 7.418, 12.285], [6.47, 4.342, 5.116], [6.698, 8.509, 5.515], [9.511, 2.13, 7.75], [10.827, 5.12, 2.785], [5.222, 6.922, 1.27], [8.012, 13.694, 9.028], [7.409, 6.34, 11.636], [13.608, 14.358, 1.776], [4.576, 6.869, 4.521], [14.133, 3.309, 11.507], [2.861, 12.662, 13.763], [9.999, 14.314, 0.428], [0.444, 13.538, 5.011], [2.217, 2.474, 0.224], [4.361, 2.831, 11.842], [10.637, 12.607, 8.734], [11.906, 2.617, 13.169], [3.219, 7.045, 7.018], [12.934, 9.374, 9.744], [11.859, 7.915, 1.198], [0.207, 11.36, 10.962], [8.162, 1.99, 5.351], [0.286, 5.609, 3.092], [5.654, 3.652, 0.53], [9.306, 10.05, 7.014], [10.529, 8.861, 3.987], [8.481, 8.993, 9.526], [8.684, 6.593, 4.481], [8.407, 10.368, 2.381]]}}, "run_times": ["melt and quench on the learned potential PET-MAD-S 1.6 (with VASP's single points, to correct its pressure), 6 runs (100 atoms): 4,748 to 7,315 s each on 4 vCPUs (AMD EPYC, Intel Xeon).", "r²SCAN+rVV10 relaxation in VASP, 6 runs (100 atoms): 858 to 6,053 s each on 16 vCPUs (AMD EPYC).", "a step, with no result, 4 runs: 69 to 160 s each on 16 vCPUs (AMD EPYC, Intel Xeon).", "r²SCAN+rVV10 elastic constants in VASP, 5 runs (100 atoms): 1,013 to 1,790 s each on 16 vCPUs (AMD EPYC, Intel Xeon).", "HSE06 levels in VASP, 4 runs (100 atoms): 246 to 491 s each on 16 vCPUs (AMD EPYC, Intel Xeon).", "r²SCAN optical spectrum in VASP, 4 runs (100 atoms): 452 to 1,497 s each on 16 vCPUs (AMD EPYC, Intel Xeon).", "r²SCAN+rVV10 elastic constants in VASP, with no result: 435 s on 16 vCPUs (AMD EPYC)."]}